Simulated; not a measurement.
{"formula": "CsTlSn2Cl6", "space_group": "C2/c", "property": "electric field gradients and quadrupole couplings", "method": {"name": "r²SCAN+rVV10", "program": "dft", "known_error": "In our tests on 74 crystals, 83 quadrupole couplings of various elements lay typically 10% from the measured ones, and within 25% four times in five, though small ones can be far off."}, "notes": ["The gradients are for atoms at rest. Vzz is the tensor's principal value of largest size. A coupling is the size of eQVzz/h, for the isotope's tabulated quadrupole moment Q (Stone, IAEA, INDC(NDS)-0833, 2021). A site's number counts its element's sites in the structure's order.", "Spin–orbit coupling is left out, which can move the gradients at and beside Tl and Sn. In our tests it moved some heavy elements' by next to nothing, and Bi's in Bi₂Se₃ by over half.", "We haven't compared a gradient at Tl with measurement, so the known error doesn't cover it.", "The remaining notes are on the crystal's structure and ground state.", "Without spin–orbit coupling, the gap in r²SCAN+rVV10 of a halide of Tl or Pb is typically about 10% too narrow.", "With spin–orbit coupling a gap in r²SCAN+rVV10 is usually too narrow, so it needn't be nearer the real one than the gap without."], "structure": {"cell": {"a": 15.624, "b": 9.675, "c": 11.412, "beta": 130.97}, "sites": [["Cs", "4e", 0, 0.1401, 0.25], ["Tl", "4e", 0, 0.677, 0.25], ["Sn", "8f", 0.1968, 0.4532, 0.6991], ["Cl", "8f", 0.0855, 0.323, 0.0858], ["Cl", "8f", 0.1238, 0.0879, 0.661], ["Cl", "8f", 0.1833, 0.4293, 0.4649]], "relaxed_in": "r²SCAN+rVV10", "starting_structure": "a calculated one from the Alexandria database"}, "values": {"sites": {"Cs": {"Vzz_1e21_V_per_m2": -4.58, "asymmetry": 0.32, "isotope": "133Cs", "quadrupole_coupling_size_MHz": 0.38, "highest_NQR_line_MHz": 0.081}, "Tl": {"Vzz_1e21_V_per_m2": -11.4, "asymmetry": 0.13}, "Sn": {"Vzz_1e21_V_per_m2": -17.5, "asymmetry": 0.14}, "Cl1": {"Vzz_1e21_V_per_m2": 9.09, "asymmetry": 0.25, "Vzz_axis": "towards a neighbouring Sn", "isotope": "35Cl", "quadrupole_coupling_size_MHz": 18.0, "highest_NQR_line_MHz": 9.07}, "Cl2": {"Vzz_1e21_V_per_m2": 12.0, "asymmetry": 0.2, "Vzz_axis": "towards a neighbouring Sn", "isotope": "35Cl", "quadrupole_coupling_size_MHz": 23.8, "highest_NQR_line_MHz": 12.0}, "Cl3": {"Vzz_1e21_V_per_m2": 11.0, "asymmetry": 0.26, "Vzz_axis": "towards a neighbouring Sn", "isotope": "35Cl", "quadrupole_coupling_size_MHz": 21.7, "highest_NQR_line_MHz": 11.0}}}, "ground_state": {"method": "r²SCAN+rVV10", "program": "dft", "energy_above_hull_meV_per_atom": 36, "magnetic_order": "none"}, "notes_on_the_results": {"notes": ["By Löwdin's projections, Cl1's p orbital along the axis of Vzz holds 1.68 electrons, and the two across it 1.87 each on average; Cl2's p orbital along the axis of Vzz holds 1.65 electrons, and the two across it 1.89 each on average; Cl3's p orbital along the axis of Vzz holds 1.67 electrons, and the two across it 1.88 each on average. These counts move charge from anions to cations, so they compare only between sites with like neighbours, and to about 0.03 electron. In our tests such counts followed large changes of a gradient, but not always those of about 10%."]}, "run_times": {"this_property": ["r²SCAN+rVV10 single point with electric field gradients (20 atoms, 4×4×4 k-mesh): 28 s on 16 vCPUs (Intel Xeon).", "r²SCAN+rVV10 single point (20 atoms, 4×4×4 k-mesh): 34 s on 16 vCPUs (Intel Xeon).", "Together these used 17 vCPU-minutes."]}}